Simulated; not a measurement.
{"formula": "Ta4SnB3", "space_group": "P6_3/mmc", "property": "Bader charges", "method": {"name": "r²SCAN, with Bader's analysis of the density", "program": "our DFT code", "known_error": "In our tests on over 100 crystals, our DFT code's and VASP's mean charges of an element differed by 0.01 e in the median, and by about 0.3 e at most, in perchlorates, where our DFT code's match a calculation with all the electrons."}, "notes": ["Sites are numbered by element in the order of the structure's list, and are given only where an element's atoms differ by 0.05 e or more.", "A Bader charge is not an oxidation state: in a salt it's usually smaller, and in an alloy it also counts how the atoms share the space.", "Our own script averages the atoms' charges, and gives any maximum of the density on a bond between two like atoms of a non-metal or metalloid to those atoms.", "Electrons between the atoms, as in an electride, count as an atom's unless the density has a maximum there.", "The values leave out spin–orbit coupling.", "The remaining notes are on the crystal's structure and ground state.", "r²SCAN puts grey tin, the reference for Sn, about 0.1 eV per atom too far below white tin, the metal (against the real difference in Mehl et al., arXiv:2010.07168). So a metal's formation energy can be about 0.1 eV too high for each Sn atom, as our fit to measured intermetallics also finds, with a wide scatter. That changes its energy above the hull only where elemental Sn is a competing phase."], "structure": {"cell": {"a": 3.271, "c": 24.327}, "sites": [["Ta", "4e", 0, 0, 0.1567], ["Ta", "4f", "1/3", "2/3", 0.0526], ["Sn", "2c", "1/3", "2/3", 0.25], ["B", "2a", 0, 0, 0], ["B", "4f", "1/3", "2/3", 0.6083]], "relaxed_in": "r²SCAN", "starting_structure": "a calculated one from the Open Quantum Materials Database"}, "values": {"mean_charges_e": {"Ta": 1.39, "Sn": -0.62, "B": -1.65}, "charges_of_unlike_sites_e": {"Ta1": 1.2, "Ta2": 1.58}, "mean_basin_volumes_Å3": {"Ta": 13.3, "Sn": 23.4, "B": 12.1}}, "ground_state": {"method": "r²SCAN", "program": "our DFT code", "energy_above_hull_meV_per_atom": 102, "magnetic_order": "none"}, "run_times": {"this_property": ["Our DFT code, r²SCAN single point with Bader charges (16 atoms, 450 k-points): 88 s on 4 vCPUs (Intel Xeon)."]}}